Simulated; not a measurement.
{"material": "amorphous Co₆₂B₂₈Si₁₀", "nominal_atomic_percent": {"B": 28.0, "Co": 62.0, "Si": 10.0}, "how_its_cells_were_made": "The learned potential PET-OMat-S 1.0 cooled 4 melts of about 100 atoms (starting temperature 2500 to 2700 K) at 68 to 74 K/ps, with its pressure corrected to DFT's, to 45% of their starting temperature, and then to 300 K in a few ps. VASP, in r²SCAN at one k-point, with collinear spin from a ferromagnetic start, then relaxed each glass's atoms and volume at 0 K. So fast a quench leaves more disorder than a real glass has, and the composition may really crystallise or unmix.", "cell": "Number 2 of 4. One cell's values scatter about the glass's.", "atoms_in_the_cell": {"B": 28, "Co": 62, "Si": 10}, "structure": {"method": "A learned potential's quench, relaxed in r²SCAN by VASP.", "cubic_cell_side_angstrom": 9.731, "positions_angstrom": {"B": [[4.71, 1.59, 7.82], [7.26, 3.46, 7.57], [3.47, 3.88, 7.63], [8.19, 9.28, 6.51], [7.05, 2.53, 0.96], [6.16, 0.57, 8.23], [6.03, 7.92, 9.19], [5.97, 7.78, 4.04], [8.68, 3.56, 1.99], [1.45, 6.47, 3.27], [1.36, 0.53, 4.04], [1.87, 3.95, 6.66], [0.71, 0.35, 1.46], [1.8, 2.01, 0.6], [1.01, 1.46, 7.14], [6.79, 6.87, 7.94], [4.41, 0.06, 2.81], [2.3, 3.52, 3.51], [4.86, 0.91, 9.44], [3.79, 7.78, 6.32], [3.93, 5.31, 1.7], [3.11, 2.28, 1.89], [0.37, 3.19, 0.85], [6.76, 8.35, 1.06], [4.78, 5.02, 7.3], [2.86, 9.21, 3.68], [7.27, 6.73, 4.79], [4.28, 1.21, 5.93]], "Co": [[8.73, 8.92, 1.1], [3.51, 3.78, 5.25], [9.63, 3.2, 6.91], [4.67, 6.39, 5.1], [5.17, 6.66, 0.75], [9.34, 0.06, 3.29], [7.78, 8.72, 4.68], [3.82, 4.98, 9.3], [2.95, 5.73, 6.75], [4.28, 3.55, 2.88], [8.42, 3.29, 9.37], [7.71, 6.87, 0.1], [3.1, 5.48, 3.49], [4.08, 7.65, 2.81], [5.09, 1.66, 1.64], [4.96, 9.09, 0.86], [8.64, 1.62, 1.7], [6.15, 7.91, 6.25], [2.18, 7.92, 7.52], [7.48, 2.97, 5.62], [0.49, 4.74, 2.65], [3.2, 1.46, 3.82], [6.67, 5.35, 6.35], [6.36, 9.45, 2.82], [9.18, 2.99, 3.97], [7.53, 5.02, 1.37], [5.58, 5.7, 2.9], [5.31, 3.14, 6.71], [2.95, 2.13, 7.07], [2.38, 7.49, 4.84], [6.97, 0.57, 0.34], [9.31, 1.02, 5.62], [6.39, 0.62, 6.23], [2.79, 0.35, 1.51], [1.47, 2.42, 5.1], [0.12, 5.24, 0.18], [0.6, 5.63, 7.24], [5.39, 1.8, 4.33], [7.44, 7.24, 2.65], [4.52, 9.11, 4.84], [8.49, 7.22, 6.54], [2.27, 0.53, 8.65], [2.22, 0.12, 5.87], [6.24, 5.0, 8.78], [6.82, 3.07, 2.81], [8.07, 1.45, 7.71], [4.69, 6.92, 7.98], [6.11, 2.53, 8.97], [7.74, 5.04, 3.77], [0.08, 1.25, 9.38], [1.2, 8.57, 0.18], [3.61, 2.48, 9.48], [1.15, 2.08, 2.58], [1.5, 3.5, 8.74], [2.31, 6.47, 1.33], [9.44, 6.8, 4.13], [1.3, 4.93, 4.96], [0.21, 9.36, 7.57], [1.33, 8.4, 2.68], [7.57, 8.81, 8.28], [2.3, 4.01, 1.32], [4.32, 9.39, 7.47]], "Si": [[5.44, 4.0, 0.97], [8.86, 5.0, 5.64], [7.57, 1.26, 4.04], [9.54, 7.38, 8.64], [1.98, 6.09, 8.9], [3.35, 8.07, 9.58], [5.7, 4.14, 4.61], [8.36, 5.25, 8.15], [0.37, 8.54, 5.38], [9.58, 6.84, 1.73]]}}, "density": {"method": "The volume that VASP's r²SCAN gave after the learned potential's quench.", "known_error": "Against 31 measured amorphous metals it was 3% high on average, and its root-mean-square error in a change was 9%.", "g_per_cm3": 7.64}}